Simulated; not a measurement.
{"formula": "Sc3Mg2Pd", "space_group": "Cmmm", "property": "plasma frequency and Fermi velocity", "method": {"name": "r²SCAN", "program": "The DFT code and BoltzTraP2 26.3.1", "known_error": "In our tests on 28 metals, its plasma frequencies missed the measured ones by 13% in the median and were mostly too high, most of all in the magnets Fe and FeSn, at 1.7 and 2.6 times the measured."}, "notes": ["BoltzTraP2 interpolated the bands from 972 irreducible k-points. The sums over the Fermi surface are at 300 K, without spin–orbit coupling. The plasma frequency is Drude's, unscreened. All electrons are taken to have one mean free path λ, which isn't calculated. Correlations that make electrons heavier are left out."], "structure": {"cell": {"a": 4.807, "b": 14.621, "c": 7.299}, "sites": [["Sc", "4k", 0, 0, 0.2663], ["Sc", "8n", 0, 0.325, 0.2856], ["Mg", "2b", 0.5, 0, 0], ["Mg", "2c", 0.5, 0, 0.5], ["Mg", "4i", 0, 0.1673, 0], ["Pd", "4j", 0, 0.1464, 0.5]], "relaxed_in": "r²SCAN", "starting_structure": "a calculated one from the Alexandria database"}, "values": {"plasma_frequency_eV": 2.62, "rms_fermi_velocity_1e5_m_per_s": 2.89, "resistivity_times_mean_free_path_1e-16_ohm_m2": 22.1, "lowest_plasma_frequency_eV": 2.25, "highest_plasma_frequency_eV": 2.97, "resistivity_times_mean_free_path_along_best_axis_1e-16_ohm_m2": 18.0, "resistivity_times_mean_free_path_along_worst_axis_1e-16_ohm_m2": 27.8}, "ground_state": {"method": "r²SCAN", "program": "dft", "energy_above_hull_meV_per_atom": 37, "magnetic_order": "none"}, "notes_on_the_results": {"notes": ["The plasma frequency is 2.97 eV along a, 2.59 along b and 2.25 along c, with a root mean square of 2.62. On their own k-mesh, these sums have 0.67 states per eV and atom at the Fermi level.", "The resistivity times λ is 18.0 × 10⁻¹⁶ Ω m² along a, 22.8 along b and 27.8 along c, with a harmonic mean of 22.1."]}, "run_times": {"this_property": ["r²SCAN single point with band energies, 7 runs (12 atoms, 192 k-points): from 9 s (bands at 70 k-points) to 33 s (bands at 972 k-points) on 16 vCPUs (AMD EPYC), summing to 2.1 min.", "BoltzTraP2, band interpolation and Boltzmann transport, 4 runs (12 atoms, 10 bands): from 4 s (70 irreducible k-points) to 8 s (972 irreducible k-points) on 4 vCPUs (AMD EPYC), summing to 20 s.", "Together these used 35 vCPU-minutes."]}}